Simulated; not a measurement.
{"formula": "Ca2CuAu3Al4", "space_group": "P-4m2", "property": "plasma frequency and Fermi velocity", "method": {"name": "r²SCAN", "program": "The DFT code and BoltzTraP2 26.3.1", "known_error": "In our tests on 28 metals, its plasma frequencies missed the measured ones by 13% in the median and were mostly too high, most of all in the magnets Fe and FeSn, at 1.7 and 2.6 times the measured."}, "notes": ["BoltzTraP2 interpolated the bands from 680 irreducible k-points. The sums over the Fermi surface are at 300 K, without spin–orbit coupling. The plasma frequency is Drude's, unscreened. All electrons are taken to have one mean free path λ, which isn't calculated. Correlations that make electrons heavier are left out."], "structure": {"cell": {"a": 4.298, "c": 10.582}, "sites": [["Ca", "2g", 0, 0.5, 0.2454], ["Cu", "1a", 0, 0, 0], ["Au", "1b", 0.5, 0.5, 0], ["Au", "2g", 0, 0.5, 0.6375], ["Al", "1c", 0.5, 0.5, 0.5], ["Al", "1d", 0, 0, 0.5], ["Al", "2g", 0, 0.5, 0.8764]], "relaxed_in": "r²SCAN", "starting_structure": "a calculated one from the Alexandria database"}, "values": {"plasma_frequency_eV": 5.11, "rms_fermi_velocity_1e5_m_per_s": 6.96, "resistivity_times_mean_free_path_1e-16_ohm_m2": 13.6, "lowest_plasma_frequency_eV": 2.94, "highest_plasma_frequency_eV": 5.91, "resistivity_times_mean_free_path_along_best_axis_1e-16_ohm_m2": 10.2, "resistivity_times_mean_free_path_along_worst_axis_1e-16_ohm_m2": 39.2}, "ground_state": {"method": "r²SCAN", "program": "dft", "energy_above_hull_meV_per_atom": 33, "magnetic_order": "none"}, "notes_on_the_results": {"notes": ["The plasma frequency is 5.91 eV in the ab plane and 2.94 along c, with a root mean square of 5.11. On their own k-mesh, these sums have 0.40 states per eV and atom at the Fermi level.", "The resistivity times λ is 10.2 × 10⁻¹⁶ Ω m² in the ab plane and 39.2 along c, with a harmonic mean of 13.6."]}, "run_times": {"this_property": ["r²SCAN single point with band energies (10 atoms, 256 k-points, bands at 50 k-points): 23 s on 4 vCPUs (AMD EPYC).", "r²SCAN single point with band energies, 6 runs (10 atoms, 256 k-points): from 13 s (bands at 252 k-points) to 23 s (bands at 680 k-points) on 16 vCPUs (AMD EPYC), summing to 1.8 min.", "BoltzTraP2, band interpolation and Boltzmann transport, 4 runs (10 atoms): from 6 s (7 bands, 50 irreducible k-points) to 12 s (8 bands, 680 irreducible k-points) on 4 vCPUs (AMD EPYC), summing to 31 s.", "Together these used 33 vCPU-minutes."]}}